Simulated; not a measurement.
{"formula": "AuGaSe2", "space_group": "P4_2/m", "property": "band gap under pressure", "method": {"name": "r²SCAN+rVV10, from cells of slightly less and more volume with the shape and atoms relaxed, at 0 K", "program": "dft", "known_error": "In our tests of r²SCAN on nine mostly stiff crystals without moments, the gap's dE/d ln V was on average 1.0 eV from the measured one and its dE/dP 7 meV per GPa, though a soft crystal's error per GPa can be many times that."}, "notes": ["The slopes leave out spin–orbit coupling, which can change them.", "The remaining notes are on the crystal's structure and ground state.", "The gap in r²SCAN+rVV10 is typically 20 to 30% too narrow, by our tests."], "caution": "The crystal's structure or ground state is in some doubt; see the notes after the results.", "structure": {"cell": {"a": 5.976, "c": 6.378}, "sites": [["Au", "2c", 0, 0.5, 0], ["Ga", "2e", 0, 0, 0.25], ["Se", "4j", 0.252, 0.1824, 0]], "relaxed_in": "r²SCAN+rVV10", "starting_structure": "a calculated one from the Open Quantum Materials Database"}, "values": {"gap_slope_with_pressure_meV_per_GPa": -248, "gap_slope_with_log_volume_eV": 3.65, "least_direct_gap_slope_with_log_volume_eV": 1.76, "hydrostatic_bulk_modulus_GPa": 14.7}, "ground_state": {"method": "r²SCAN+rVV10", "program": "dft", "energy_above_hull_meV_per_atom": 81, "band_gap_eV": 2.15, "band_gap_with_spin_orbit_eV": 2.06, "magnetic_order": "none"}, "notes_on_the_results": {"notes": ["With 2% less and more volume (steps of 0.02 in ln V), and the shape and atoms relaxed, the pressure changes by +0.32 and −0.27 GPa, which is a bulk modulus of 14.7 GPa. Each 1% of volume changes a by 0.45% and c by 0.11%.", "The r²SCAN+rVV10 gap changes by −74 meV when squeezed and by +72 meV when stretched, so dE/d ln V is 3.65 eV and dE/dP is −247.9 meV per GPa.", "The least direct gap changes by −35 meV when squeezed and by +35 meV when stretched, so its dE/d ln V is 1.76 eV and its dE/dP is −119.5 meV per GPa.", "The remaining notes are on the crystal's structure and ground state.", "Learned potentials relaxed some other structures of this formula and put them higher, and DFT didn't calculate them, so one may still be lower."]}, "run_times": {"this_property": ["r²SCAN+rVV10 relaxation in a fixed cell, 7 runs (8 atoms, 200 k-points): from 7 s to 12 s (both of those: 2 steps) on 16 vCPUs (AMD EPYC), summing to 68 s.", "r²SCAN+rVV10 single point with band energies, 3 runs (8 atoms, bands at 34 k-points): from 9 s to 15 s (both of those: 36 k-points) on 4 vCPUs (AMD EPYC), summing to 34 s.", "Together these used 20 vCPU-minutes."]}}